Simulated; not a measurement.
{"formula": "ZnSe", "space_group": "R3m", "property": "second-order optical susceptibility", "method": {"name": "r²SCAN perturbation theory to third order, for the electrons at low frequency with the ions held", "program": "The DFT code, with our own scripts for the figures over directions", "known_error": "In our tests on 17 crystals with gaps over 1.5 eV in r²SCAN, a main entry was typically 15% from the one measured with infrared light and at worst 3 times it, in NaNO₂, and small entries were far rougher."}, "notes": ["The response has local fields but no excitons, and keeps r²SCAN's own gap, which is about 1.9 eV on its k-mesh, though a mesh can miss the band edges.", "d is half of χ⁽²⁾, in Voigt's notation with x along a and z along c. Symmetry, and Kleinman's at low frequency, gives the entries that aren't listed, and all change sign in the inverted crystal.", "A powder's d is Kurtz and Perry's root mean square over orientations, which ignores phase matching. The largest d is a size, without its sign.", "Miller's ratio is the powder's d over the cube of the mean linear susceptibility.", "The remaining notes are on the crystal's structure and ground state.", "The gap in r²SCAN is typically 20 to 30% too narrow, by our tests."], "values": {"powder_d_pm_per_V": 13.4, "largest_d_with_pump_and_harmonic_polarised_alike_pm_per_V": 25.3, "light_polarised_for_that_d": "along c", "d_pm_per_V": {"d33": 25.3, "d31": -10.9, "d22": 6.14}, "refractive_indices_for_light_polarised": {"across c": 2.511, "along c": 2.526}, "miller_ratio_pm_per_V": 0.089}, "measured": ["Measured on ZnSe (F-43m): refractive index 2.4 (infrared).", "Measured on ZnSe (F-43m): refractive index 2.61 (at 600 nm).", "Measured on ZnSe (phase not stated): refractive index 2.39 (single crystal, at 10600 nm, cubic).", "Measured on ZnSe (zincblende, F-43m): refractive index 2.66 (wavelength within 546-633 nm).", "Measured on ZnSe (F-43m): refractive index 2.4 (at 2500 nm)."], "structure": {"cell": {"a": 4.002, "c": 29.531}, "sites": [["Zn", "3a", 0, 0, 0], ["Zn", "3a", 0, 0, 0.2224], ["Zn", "3a", 0, 0, 0.4446], ["Se", "3a", 0, 0, 0.0833], ["Se", "3a", 0, 0, 0.3054], ["Se", "3a", 0, 0, 0.5279]], "relaxed_in": "r²SCAN", "starting_structure": "a calculated one from the Alexandria database"}, "ground_state": {"method": "r²SCAN", "program": "dft", "energy_above_hull_meV_per_atom": 0, "magnetic_order": "none"}, "run_times": {"this_property": ["r²SCAN DFPT Raman tensors and χ⁽²⁾ with their ground state (6 atoms, 6×6×6 k-mesh, 12×12×12 k-mesh for the density and further k-points of its own for the field's response): 6.5 min on 16 vCPUs (Intel Xeon)."]}}